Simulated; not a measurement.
{"material": "amorphous SiO₂/largely crystalline HfO₂ with an oxide layer of 50% Lu and 50% P", "family": "dipole layers between amorphous silica and largely crystalline hafnia", "design": {"dopant": "P", "codopant": "Lu", "share": 50}, "added_cations_1e14_per_cm2": {"Lu": 3.63, "P": 3.63}, "method": "Learned potentials made this structure. NEP89 quenched the two films, and PET-MAD relaxed them, and then, with every mass set to 25 u, melted the middle of the stack at 5000 K, held it at 3200 K for 4.5 ps, cooled it to 1400 K in 9 ps and then to 100 K, and relaxed it. r²SCAN at 500 eV (PAW, Γ point, dipole correction) then relaxed it for up to 12 steps, towards 0.12 eV/Å. Atoms tagged 0 stayed where the potentials put them, and those tagged 2 moved as one body. The undoped stacks' and crystalline oxides' values were calculated beforehand in the DFT code, with the same PAW files. A threshold shift is the vacuum step of a blank, which is the same stack with a layer of HfO₂, less this stack's. In trials with P alone, no chain of bonds joined the silica to the hafnia in 3 of 16 cells. The shift of such a cell is that of two separate faces with the oxide between them, and not of a bonded gate stack.", "check_against_measurements": "This method missed its check: for six elements, differences between mean shifts were 0.32 V off, where 0.25 was allowed and predicting no change gives 0.44. That supports a large change's direction, and not its size. The other quantities are unchecked. No measured shift was compared for Lu. No measured shift was compared for P.", "limits": "There is no silicon channel, gate metal or fixed charge, and the layer was put at the interface by hand. The potentials have no explicit long-range electrostatics. PET-MAD's energies favour large dipoles more than r²SCAN's do, so it probably exaggerates differences between layers. The slab's free faces can set its gap. The melt's height is fixed by an assumed volume for each oxide, which the added thickness mostly repeats.", "note": "This is one small glass. Its step scatters from glass to glass by 0.6 to 1.2 V, depending on the layer, so only the mean of many is a prediction. A state's shares are as the DFT code divides it among the atoms, and another division would give other shares.", "zero_of_the_shifts": "The blank only adds HfO₂ to HfO₂, which should shift nothing, yet its vacuum step lies 0.26 ± 0.05 V from that of the stack with no layer, for an unknown cause. So the zero of these shifts is unsure by about that much, and those from the blank were mostly more negative than the measured ones.", "threshold_shift_of_all_cells_V": {"mean": -0.295, "standard_error": 0.094, "cells": 126, "mean_from_the_stack_with_no_layer": -0.034}, "r2SCAN": {"vacuum_step_hafnia_less_silica_eV": -1.122, "slab_gap_eV": 4.391, "highest_filled_state_shares": {"O": 0.94, "Si": 0.0, "Hf": 0.04, "Lu": 0.02, "P": 0.0}, "lowest_empty_state_shares": {"O": 0.4, "Si": 0.0, "Hf": 0.6, "Lu": 0.0, "P": 0.0}, "threshold_shift_V": -0.568, "largest_force_left_eV_per_angstrom": 0.088, "dopants": {"Lu": {"effective_coordination_number": 4.58, "oxygen_bond_angstrom": 2.181, "share_of_its_oxygens_on_Si": 0.35, "share_of_its_oxygens_on_Hf": 0.35}, "P": {"effective_coordination_number": 3.89, "oxygen_bond_angstrom": 1.541, "share_of_its_oxygens_on_Si": 0.25, "share_of_its_oxygens_on_Hf": 0.38}}, "Si_O_Si_bridges": 44, "oxygens_on_one_Si": 8, "O_O_bonds": 0}, "structure_from_the_learned_potentials": {"cell_angstrom": [10.5, 10.5, 30.0], "elements": "O O O O O O O O O Si O O Si Si O Si Si Si O O O O O O O Si O O O O O Si O O O O O O O O O O Si Si Si O Si O O O Si O O O Si Si O O Si Si Si O Si O Si Si O O Si O Si Si O Hf O O O O O O O Hf Hf O O O Hf Hf O Hf O O O Hf Hf O Hf O O O Hf O O O O O O Hf O O O O Hf O O Hf O Hf Hf O O O O Hf O Hf O O O O O Hf O Hf Hf O Hf Hf O Hf O Hf O O O O O O O O O O Lu O P O Lu P O Lu Lu O O O O P O P", "tags": "100100010010101110101101110110001101111000110010000000101110111110110000222121121221112121122211111112121211212221111122122112111222221221222122111111111111111111111111", "positions_angstrom": [[2.498, 2.592, 10.548], [7.977, 2.748, 7.1], [0.426, 9.484, 7.683], [2.582, 9.552, 12.676], [2.584, 2.646, 5.973], [4.185, 0.449, 6.434], [9.515, 9.741, 5.496], [1.599, 5.706, 10.104], [2.039, 4.202, 7.999], [7.746, 1.691, 8.296], [0.006, 10.148, 12.387], [6.371, 1.012, 7.839], [2.634, 1.199, 9.693], [0.568, 9.525, 6.056], [4.39, 5.394, 14.446], [5.307, 5.07, 9.948], [1.232, 6.574, 11.39], [9.56, 9.828, 8.47], [6.494, 10.03, 10.498], [1.297, 8.131, 5.559], [8.575, 5.971, 10.453], [3.882, 3.001, 12.892], [8.597, 4.931, 5.859], [8.888, 8.282, 12.542], [7.441, 2.0, 9.865], [2.393, 2.866, 12.177], [0.085, 3.268, 6.471], [8.139, 5.95, 13.134], [5.625, 6.054, 11.17], [8.351, 9.051, 7.715], [9.152, 0.88, 8.3], [5.559, 10.349, 7.092], [1.666, 4.178, 12.648], [0.602, 7.993, 10.968], [2.138, 6.81, 7.735], [1.638, 0.199, 10.491], [9.344, 9.496, 10.056], [5.56, 1.389, 11.808], [0.001, 5.918, 12.243], [9.245, 4.48, 8.443], [2.243, 1.184, 8.125], [7.773, 6.522, 7.81], [9.034, 5.362, 11.879], [3.536, 8.332, 12.229], [9.147, 3.828, 6.935], [1.614, 5.299, 5.676], [5.22, 2.928, 12.034], [8.038, 7.598, 5.473], [1.598, 0.23, 5.723], [6.657, 4.666, 9.07], [1.607, 3.85, 6.481], [4.051, 5.562, 8.993], [10.165, 6.702, 6.839], [6.602, 9.758, 5.952], [6.918, 1.003, 11.033], [1.216, 6.734, 6.4], [1.726, 1.539, 12.824], [4.123, 8.641, 10.719], [4.976, 9.727, 9.874], [2.69, 1.112, 6.556], [8.547, 7.403, 13.863], [2.559, 6.932, 12.278], [9.914, 8.966, 11.47], [4.135, 0.618, 9.805], [1.519, 0.117, 12.121], [8.066, 5.465, 8.99], [4.958, 3.632, 10.624], [8.007, 1.408, 12.237], [8.619, 6.443, 6.437], [5.19, 9.317, 8.324], [2.451, 5.576, 8.747], [8.099, 9.102, 6.103], [5.566, 3.954, 22.709], [4.097, 7.455, 24.097], [2.801, 2.208, 24.472], [10.314, 5.998, 17.185], [5.243, 9.204, 24.522], [6.88, 5.84, 20.822], [2.631, 3.814, 15.918], [8.096, 3.956, 22.519], [6.929, 4.153, 18.897], [6.683, 5.704, 23.0], [1.432, 2.207, 22.997], [1.835, 2.228, 20.955], [9.835, 3.671, 19.377], [1.854, 3.817, 18.652], [1.434, 9.206, 22.994], [0.502, 5.296, 19.061], [10.495, 2.204, 24.523], [2.862, 0.554, 20.383], [5.642, 6.208, 16.961], [2.802, 9.209, 24.469], [2.8, 5.71, 24.47], [4.097, 0.454, 24.099], [8.255, 4.108, 20.363], [1.432, 0.569, 18.854], [3.116, 3.765, 20.243], [6.42, 0.414, 19.053], [1.628, 5.571, 20.811], [4.328, 1.513, 17.241], [5.387, 9.167, 19.433], [2.847, 7.456, 22.512], [1.628, 9.244, 20.782], [5.242, 5.704, 24.522], [4.246, 2.072, 19.979], [8.051, 5.707, 24.476], [7.463, 2.22, 20.78], [5.98, 2.439, 18.177], [0.316, 3.957, 22.71], [6.9, 9.216, 20.912], [0.318, 7.457, 22.709], [10.495, 9.206, 24.522], [9.348, 7.456, 24.102], [2.589, 0.106, 16.358], [9.264, 0.256, 18.639], [5.584, 5.798, 19.03], [1.405, 7.385, 19.031], [0.495, 9.287, 19.002], [4.096, 3.954, 24.1], [8.097, 0.456, 22.518], [9.432, 9.066, 20.31], [8.053, 2.208, 24.477], [8.098, 7.455, 22.518], [4.575, 4.538, 16.298], [4.132, 5.574, 20.501], [6.684, 2.206, 23.002], [4.142, 9.243, 20.896], [7.846, 1.9, 17.467], [4.469, 4.18, 18.376], [2.846, 0.456, 22.513], [5.569, 0.456, 22.71], [9.349, 0.454, 24.101], [0.318, 0.456, 22.706], [1.432, 5.708, 22.996], [2.904, 7.354, 20.401], [5.243, 2.205, 24.527], [6.685, 9.206, 22.999], [8.02, 0.357, 20.293], [5.571, 7.455, 22.709], [9.347, 3.955, 24.104], [8.052, 9.208, 24.475], [8.176, 7.499, 20.438], [2.844, 3.956, 22.515], [10.494, 5.706, 24.524], [0.118, 8.486, 17.042], [9.6, 7.283, 15.09], [6.574, 3.491, 12.828], [1.479, 6.852, 15.512], [5.027, 9.584, 16.669], [4.702, 8.086, 13.25], [3.707, 10.086, 18.6], [6.976, 7.746, 18.754], [6.689, 8.282, 16.544], [8.859, 3.743, 11.908], [8.829, 0.769, 17.175], [10.144, 1.298, 16.591], [2.298, 5.21, 14.341], [0.202, 7.172, 16.261], [5.923, 3.229, 16.341], [5.79, 6.366, 13.227], [1.601, 2.062, 17.135], [8.595, 2.825, 14.288], [7.131, 7.721, 14.543], [8.14, 10.051, 16.534], [4.354, 7.492, 18.959], [8.056, 2.826, 12.942], [9.391, 6.007, 20.146], [3.894, 0.048, 17.102]]}, "structure_after_r2SCAN": {"cell_angstrom": [10.5, 10.5, 30.0], "elements": "O O O O O O O O O Si O O Si Si O Si Si Si O O O O O O O Si O O O O O Si O O O O O O O O O O Si Si Si O Si O O O Si O O O Si Si O O Si Si Si O Si O Si Si O O Si O Si Si O Hf O O O O O O O Hf Hf O O O Hf Hf O Hf O O O Hf Hf O Hf O O O Hf O O O O O O Hf O O O O Hf O O Hf O Hf Hf O O O O Hf O Hf O O O O O Hf O Hf Hf O Hf Hf O Hf O Hf O O O O O O O O O O Lu O P O Lu P O Lu Lu O O O O P O P", "tags": "100100010010101110101101110110001101111000110010000000101110111110110000222121121221112121122211111112121211212221111122122112111222221221222122111111111111111111111111", "positions_angstrom": [[2.543, 2.603, 10.529], [7.977, 2.748, 7.1], [0.426, 9.484, 7.683], [2.592, 9.602, 12.692], [2.584, 2.646, 5.973], [4.185, 0.449, 6.434], [9.515, 9.741, 5.496], [1.585, 5.714, 10.085], [2.039, 4.202, 7.999], [7.746, 1.691, 8.296], [0.02, 10.148, 12.376], [6.371, 1.012, 7.839], [2.656, 1.21, 9.686], [0.568, 9.525, 6.056], [4.402, 5.49, 14.232], [5.322, 5.122, 9.938], [1.247, 6.622, 11.343], [9.56, 9.828, 8.47], [6.492, 10.056, 10.513], [1.297, 8.131, 5.559], [8.617, 5.989, 10.428], [3.878, 2.98, 12.918], [8.597, 4.931, 5.859], [8.869, 8.293, 12.398], [7.434, 2.019, 9.856], [2.415, 2.885, 12.15], [0.085, 3.268, 6.471], [8.194, 5.968, 13.105], [5.695, 6.196, 11.058], [8.351, 9.051, 7.715], [9.152, 0.88, 8.3], [5.559, 10.349, 7.092], [1.693, 4.223, 12.539], [0.632, 8.035, 10.898], [2.138, 6.81, 7.735], [1.662, 0.216, 10.492], [9.339, 9.53, 10.04], [5.56, 1.438, 11.8], [0.038, 5.977, 12.233], [9.245, 4.48, 8.443], [2.243, 1.184, 8.125], [7.773, 6.522, 7.81], [9.082, 5.381, 11.851], [3.541, 8.398, 12.204], [9.147, 3.828, 6.935], [1.614, 5.299, 5.676], [5.23, 2.97, 12.077], [8.038, 7.598, 5.473], [1.598, 0.23, 5.723], [6.657, 4.666, 9.07], [1.607, 3.85, 6.481], [4.051, 5.562, 8.993], [10.165, 6.702, 6.839], [6.602, 9.758, 5.952], [6.916, 1.035, 11.038], [1.216, 6.734, 6.4], [1.696, 1.586, 12.799], [4.09, 8.693, 10.686], [4.986, 9.758, 9.865], [2.69, 1.112, 6.556], [8.586, 7.461, 13.745], [2.578, 6.989, 12.224], [9.943, 8.996, 11.42], [4.166, 0.656, 9.775], [1.523, 0.151, 12.121], [8.066, 5.465, 8.99], [4.958, 3.741, 10.708], [8.019, 1.438, 12.228], [8.619, 6.443, 6.437], [5.19, 9.317, 8.324], [2.451, 5.576, 8.747], [8.099, 9.102, 6.103], [5.706, 4.188, 22.441], [4.237, 7.688, 23.828], [2.941, 2.442, 24.203], [10.424, 6.197, 16.972], [5.383, 9.438, 24.254], [6.999, 6.07, 20.557], [2.666, 3.992, 15.744], [8.236, 4.19, 22.251], [7.057, 4.387, 18.618], [6.823, 5.938, 22.732], [1.572, 2.441, 22.728], [1.951, 2.464, 20.689], [9.941, 3.884, 19.094], [1.974, 4.049, 18.418], [1.574, 9.44, 22.726], [0.621, 5.506, 18.832], [10.634, 2.438, 24.255], [2.973, 0.794, 20.124], [5.694, 6.405, 16.712], [2.942, 9.443, 24.201], [2.94, 5.944, 24.202], [4.236, 0.688, 23.831], [8.372, 4.336, 20.088], [1.522, 0.81, 18.608], [3.245, 3.992, 19.992], [6.536, 0.641, 18.792], [1.756, 5.799, 20.553], [4.457, 1.736, 16.992], [5.495, 9.401, 19.182], [2.986, 7.69, 22.244], [1.751, 9.477, 20.516], [5.381, 5.938, 24.254], [4.366, 2.288, 19.74], [8.191, 5.941, 24.207], [7.588, 2.446, 20.495], [6.123, 2.656, 17.913], [0.456, 4.191, 22.442], [7.026, 9.44, 20.64], [0.457, 7.69, 22.441], [10.635, 9.44, 24.254], [9.487, 7.69, 23.834], [2.688, 0.345, 16.113], [9.35, 0.437, 18.349], [5.696, 6.018, 18.788], [1.527, 7.615, 18.777], [0.608, 9.513, 18.75], [4.235, 4.187, 23.832], [8.237, 0.69, 22.249], [9.556, 9.275, 20.045], [8.193, 2.442, 24.208], [8.238, 7.689, 22.249], [4.624, 4.72, 16.108], [4.257, 5.817, 20.248], [6.824, 2.44, 22.734], [4.265, 9.475, 20.643], [7.958, 2.091, 17.173], [4.582, 4.373, 18.169], [2.986, 0.69, 22.245], [5.708, 0.69, 22.442], [9.489, 0.688, 23.832], [0.458, 0.69, 22.438], [1.572, 5.941, 22.728], [3.027, 7.593, 20.134], [5.383, 2.439, 24.258], [6.824, 9.439, 22.731], [8.135, 0.58, 20.016], [5.71, 7.689, 22.44], [9.486, 4.189, 23.835], [8.192, 9.442, 24.206], [8.299, 7.72, 20.175], [2.984, 4.19, 22.247], [10.634, 5.94, 24.256], [0.199, 8.702, 16.812], [9.673, 7.442, 14.924], [6.61, 3.524, 12.822], [1.575, 7.084, 15.306], [5.102, 9.803, 16.426], [4.732, 8.17, 13.194], [3.803, 10.324, 18.353], [7.087, 7.952, 18.495], [6.741, 8.476, 16.328], [8.883, 3.766, 11.86], [8.92, 0.942, 16.882], [10.237, 1.443, 16.294], [2.306, 5.361, 14.171], [0.3, 7.378, 16.063], [6.026, 3.472, 16.091], [5.848, 6.463, 13.114], [1.664, 2.268, 16.896], [8.662, 2.879, 14.244], [7.17, 7.82, 14.379], [8.214, 10.235, 16.248], [4.472, 7.727, 18.705], [8.088, 2.863, 12.916], [9.514, 6.223, 19.906], [3.991, 0.286, 16.858]]}, "run_times": ["melt and quench of 2 cells with the learned potential PET-MAD, 64 runs (168 atoms): 2,691 to 5,800 s each on 4 vCPUs (AMD EPYC, Intel Xeon).", "r²SCAN relaxation, 128 runs (168 atoms): 142 to 1,393 s each on 16 vCPUs (AMD EPYC, Intel Xeon).", "HSE06 single point, 4 runs (168 atoms): 432 to 876 s each on 16 vCPUs (AMD EPYC, Intel Xeon)."]}